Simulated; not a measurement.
{"formula": "Li4SrAs2", "space_group": "R-3m", "property": "refractive index and optical absorption", "method": {"name": "r²SCAN by independent particles, moved to HSE06's gap, without excitons, local fields, phonons or spin–orbit coupling", "program": "dft", "known_error": "In our tests on 54 crystals with direct gaps over 1.2 eV, it missed the refractive index measured below the gap by 3% on average, while Abbe numbers were about a quarter too high, and absorption near the edge was often only half the measured."}, "notes": ["The onsets share the error of HSE06's gap. In our tests on 150 semiconductors to which it gave 1 to 4 eV, HSE06 missed the measured gap by 0.3 eV on average, and was up to about 1 eV too narrow in ionic ones.", "The remaining notes are on the crystal's structure and ground state.", "The gap in r²SCAN is typically 20 to 30% too narrow, by our tests."], "caution": "Some of these results are doubtful; see the notes after them.", "values": {"refractive_index_at_long_wavelengths": 2.7, "electronic_permittivity": 7.27, "refractive_index_at_589_nm": 3.16, "refractive_index_at_589_nm_by_polarisation": {"across c": 3.05, "along c": 3.35}, "birefringence_at_long_wavelengths": 0.14, "birefringence_at_589_nm": 0.301, "abbe_number": null, "onset_of_direct_absorption_at_1_per_μm_eV": 2.42, "onset_above_band_gap_eV": 0.95, "onset_of_direct_absorption_at_10_per_μm_eV": 2.68, "direct_absorption_at_589_nm_per_μm": 0, "efficiency_of_an_ideal_solar_cell_0.5_μm_thick_by_direct_absorption_percent": 9.0}, "structure": {"cell": {"a": 4.401, "c": 24.042}, "sites": [["Li", "6c", 0, 0, 0.1375], ["Li", "6c", 0, 0, 0.4295], ["Sr", "3a", 0, 0, 0], ["As", "6c", 0, 0, 0.2465]], "relaxed_in": "r²SCAN", "starting_structure": "a calculated one, made by putting other elements into a structure from the Materials Project or the Crystallography Open Database and relaxing it with the learned potential PET-OMat"}, "ground_state": {"method": "r²SCAN", "program": "dft", "energy_above_hull_meV_per_atom": 0, "magnetic_order": "none"}, "notes_on_the_results": {"notes": ["Every transition is moved up by 0.15 eV, which makes the least direct gap 2.12 eV, as in HSE06. The band gap in HSE06 is 1.48 eV, and without phonons nothing is absorbed between the two.", "The transition across r²SCAN's least direct gap, at Γ, is allowed: its Kane energy 2|p|²/m is 1.57 eV, as a mean over polarisations (2.4 across c and 0.00 along c). That is summed over the 2 transitions within about 0.03 eV of the lowest.", "Direct absorption that is under 1 per μm, but can still matter in a thick piece, begins at the least direct gap of 2.12 eV.", "Some polarisation reaches 1 per μm at 2.41 eV, and at 2.57 eV all of them do, a spread of 0.15 eV. By axis, it is first reached at 2.57 eV across c and 2.41 eV along c.", "Up to 9 eV, the mean ε₂, smoothed by 0.1 eV, has peaks of 11 at 3.1 eV, 11 at 4.6 eV and 8.8 at 6.1 eV.", "The mean index rises by 0.6839 from 656 to 486 nm, for an Abbe number of 3.2, which doesn't count, since the crystal absorbs at or near those wavelengths.", "Sunlight (AM1.5G) offers 29.8 mA/cm² above the band gap of 1.48 eV, of which a film 500 nm thick on a mirror, with no reflection at its front, absorbs 8.5 by direct transitions. With only the radiative loss of a perfect absorber with that gap, a film's efficiency would be 9.0%. With so indirect a gap a real film also absorbs with a phonon's help, as silicon does, and could be far more efficient.", "Spin–orbit coupling, which is left out, narrows the band gap by 0.09 eV, and may move the onsets by as much. The absorption at 589 nm could then be much stronger."]}, "run_times": {"this_property": ["HSE06 single point with band energies (7 atoms, 108 k-points, bands at 1 k-point): 10 s on 16 vCPUs (Intel Xeon).", "r²SCAN single point with independent-particle optics (7 atoms, 196 k-points, 58 bands, k·p interpolation between the k-points): 33 s on 4 vCPUs (Intel Xeon).", "r²SCAN single point with independent-particle optics (7 atoms, 196 k-points, 1 k-point for the optics, 17 empty bands): 10 s on 4 vCPUs (Intel Xeon).", "Together these used 5.5 vCPU-minutes."]}}